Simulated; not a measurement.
{"formula": "Pd6GaSn", "space_group": "P4/mmm", "property": "plasma frequency and Fermi velocity", "method": {"name": "r²SCAN", "program": "The DFT code and BoltzTraP2 26.3.1", "known_error": "In our tests on 28 metals, its plasma frequencies missed the measured ones by 13% in the median and were mostly too high, most of all in the magnets Fe and FeSn, at 1.7 and 2.6 times the measured."}, "notes": ["BoltzTraP2 interpolated the bands from 2601 irreducible k-points. The sums over the Fermi surface are at 300 K, without spin–orbit coupling. The plasma frequency is Drude's, unscreened. All electrons are taken to have one mean free path λ, which isn't calculated. Correlations that make electrons heavier are left out."], "values": {"plasma_frequency_eV": 4.13, "rms_fermi_velocity_1e5_m_per_s": 3.74, "resistivity_times_mean_free_path_1e-16_ohm_m2": 12.3, "lowest_plasma_frequency_eV": 4.07, "highest_plasma_frequency_eV": 4.24, "resistivity_times_mean_free_path_along_best_axis_1e-16_ohm_m2": 11.4, "resistivity_times_mean_free_path_along_worst_axis_1e-16_ohm_m2": 12.8}, "structure": {"cell": {"a": 3.966, "c": 7.805}, "sites": [["Pd", "1a", 0, 0, 0], ["Pd", "1b", 0, 0, 0.5], ["Pd", "4i", 0, 0.5, 0.2415], ["Ga", "1c", 0.5, 0.5, 0], ["Sn", "1d", 0.5, 0.5, 0.5]], "relaxed_in": "r²SCAN", "starting_structure": "a calculated one from the Alexandria database"}, "ground_state": {"method": "r²SCAN", "program": "dft", "energy_above_hull_meV_per_atom": 37, "magnetic_order": "none"}, "notes_on_the_results": {"notes": ["The plasma frequency is 4.07 eV in the ab plane and 4.24 along c, with a root mean square of 4.13. On their own k-mesh, these sums have 0.72 states per eV and atom at the Fermi level.", "The resistivity times λ is 12.8 × 10⁻¹⁶ Ω m² in the ab plane and 11.4 along c, with a harmonic mean of 12.3."]}, "run_times": {"this_property": ["r²SCAN single point with band energies, 2 runs (8 atoms, 384 k-points): 15 s (bands at 72 k-points) and 23 s (bands at 168 k-points) on 4 vCPUs (AMD EPYC).", "r²SCAN single point with band energies, 9 runs (8 atoms, 384 k-points): from 11 s (bands at 405 k-points) to 16 s (bands at 320 k-points) on 16 vCPUs (AMD EPYC), summing to 2.1 min.", "BoltzTraP2, band interpolation and Boltzmann transport, 5 runs (8 atoms, 8 bands): from 4 s (72 irreducible k-points) to 50 s (2,601 irreducible k-points) on 4 vCPUs (Intel Xeon), summing to 74 s.", "Together these used 41 vCPU-minutes."]}}